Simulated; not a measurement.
{"formula": "Sc6InAl5", "space_group": "Immm", "property": "optical response and colour of a metal", "method": {"name": "r²SCAN", "program": "dft", "known_error": "In our tests on 21 metals, its reflectance near 633 nm missed the measured one by 4 percentage points in the median, but by 19 to 28 in copper, TiN and AuAl₂, and in an earlier test by 38 in VN."}, "notes": ["The spectrum is that of independent particles, without local fields or spin–orbit coupling. The free electrons' damping isn't calculated, but taken as 0.1 eV. The transitions between bands are smeared by 0.1 eV, and their lifetimes, which would smooth peaks and dips, are left out.", "A reflectance is a flat surface's at normal incidence, and the colour is that of its mirror reflection in daylight. They and ε are means over polarisations. The film is free-standing and has that mean ε, and the sunlight is AM1.5G. The sphere is far smaller than the wavelength, and a value for a range is a mean over photon energy.", "The lowest plasmon is taken as the first energy at which ε₁ rises through zero with an ε₂ under 2, or under 5 if that zero is sharp. The strongest peak of energy loss can lie far higher. Over 8 eV ε₁ often grazes zero, so the plasmon can be many eV wide, and another zero could have counted. Its energy hasn't been tested against measurement."], "structure": {"cell": {"a": 4.803, "b": 6.821, "c": 14.417}, "sites": [["Sc", "4g", 0, 0.2564, 0], ["Sc", "8l", 0, 0.247, 0.331], ["In", "2b", 0, 0.5, 0.5], ["Al", "2c", 0.5, 0.5, 0], ["Al", "4i", 0, 0, 0.1654], ["Al", "4j", 0.5, 0, 0.3332]], "relaxed_in": "r²SCAN", "starting_structure": "a calculated one from the Alexandria database"}, "values": {"unscreened_plasma_energy_of_free_electrons_eV": 3.39, "least_unscreened_plasma_energy_over_polarisations_eV": 3.3, "polarisation_of_plasmon_and_onset": "none, as they are those of the mean ε", "lowest_plasmon_eV": 14.11, "interband_onset_eV": null, "reflectance_percent": {"450 nm": 54, "550 nm": 59, "633 nm": 61, "650 nm": 61}, "permittivity_at_633_nm": {"ε1": -2.9, "ε2": 29}, "interband_ε2": {"0.5 eV": 12, "0.75 eV": 15, "1 eV": 19, "1.25 eV": 26, "1.5 eV": 40, "2 eV": 28, "3 eV": 13, "5 eV": 5.9}, "plasmonic_quality_−ε1/ε2_at_633_nm": 0.1, "colour_CIELAB": {"L*": 82, "a*": -1, "b*": 5, "C*": 5}, "sunlight_absorbed_by_an_opaque_piece_percent": 43, "daylight_through_a_10_nm_film_percent": 19, "width_of_hyperbolic_range_eV": 0.0, "absorption_of_a_small_sphere_in_water_um2_per_um3": {"400 to 700 nm": 15, "700 to 1350 nm": 3.0}, "mean_interband_ε2_from_800_to_2500_nm": 22}, "ground_state": {"method": "r²SCAN", "program": "dft", "energy_above_hull_meV_per_atom": 27, "magnetic_order": "none"}, "notes_on_the_results": {"notes": ["The free electrons' plasma energy is 3.39 eV (3.4 along a, 3.4 along b and 3.3 along c). The mean ε₁ first rises through zero at 0.59 eV, but with an ε₂ of 19 that is too damped to count as a plasmon. The lowest zero that is sharp, or has little loss, is the plasmon at 14.11 eV.", "Up to 8 eV, the mean ε₂ of the transitions between bands has local peaks of 40 at 1.6 eV and 12 at 6.1 eV. It is already over 1 at 0.3 eV, the lowest energy that is looked at, so no onset is given. A clear window, in which it stays under 1 just above the plasmon, is looked for only where the plasmon lies under 5 eV.", "Between 0.5 and 5 eV, a small sphere of it in water absorbs with its most prominent peak at 4.72 eV, where its cross-section for each volume is 77 μm² per μm³ and ε is −1.7 + 5.9i. The sphere's plasmon needs ε₁ near −3.5 and a small ε₂."]}, "run_times": {"this_property": ["r²SCAN single point with independent-particle optics (12 atoms, 243 k-points, 148 bands, k·p interpolation between the k-points): 2.5 min on 4 vCPUs (AMD EPYC)."]}}